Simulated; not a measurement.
{"formula": "CaGe2Br6", "space_group": "C2/m", "property": "band gap", "method": {"name": "HSE06, without phonons or spin–orbit coupling, but for the values that name the coupling", "program": "dft", "known_error": "In our tests on 31 oxides and halides of Zn, Cd, Ga, In, Ge, Sn or Sb, HSE06's gap was nearly always narrower than the measured one, by 0.55 eV on average."}, "notes": ["HSE06's band edges were sought on its k-mesh, at points where the ground state's bands lie at or near their edges, and where its own levels pointed to a narrower gap. So a place that symmetry doesn't fix is usually taken from those bands, and is only rough.", "If this is a halide perovskite, its gap with the coupling is far too narrow: in our tests by 0.5 eV with germanium, and in static cubic cells by 1.1 to 2.1 with tin and 1.5 with lead.", "Coordinates of k are in the reciprocal axes of the conventional cell."], "values": {"band_gap_eV": 3.3, "gap_type": "indirect", "valence_top_at": "near k = (0.07, 0.3, 0.49)", "conduction_bottom_at": "zone-boundary point k = (1, 0, −0.5)", "least_direct_gap_eV": 3.41, "least_direct_gap_at": "near k = (1.1, 0, −0.4)", "band_gap_with_spin_orbit_eV": 3.27}, "structure": {"cell": {"a": 14.437, "b": 4.066, "c": 9.454, "beta": 102.4}, "sites": [["Ca", "2a", 0, 0, 0], ["Ge", "4i", 0.3312, 0, 0.6629], ["Br", "4i", 0.0309, 0, 0.3123], ["Br", "4i", 0.3074, 0, 0.3603], ["Br", "4i", 0.3569, 0, 0.9668]], "relaxed_in": "r²SCAN+rVV10", "starting_structure": "a calculated one from the Alexandria database"}, "ground_state": {"method": "r²SCAN+rVV10", "program": "dft", "energy_above_hull_meV_per_atom": 12, "band_gap_eV": 2.76, "magnetic_order": "none"}, "notes_on_the_results": {"notes": ["The gap with spin–orbit coupling is HSE06's, less the 0.03 eV that the coupling takes from the gap in r²SCAN on this structure."]}, "run_times": {"this_property": ["HSE06 single point with band energies (9 atoms, 36 k-points, bands at 6 k-points): 16 s on 16 vCPUs (Intel Xeon).", "r²SCAN single point, 2 runs (9 atoms): 5 s (36 k-points) and 10 s (144 k-points) on 4 vCPUs (AMD EPYC).", "r²SCAN single point with band energies (9 atoms, 36 k-points, bands at 87 k-points): 8 s on 16 vCPUs (Intel Xeon).", "r²SCAN single point with band energies, 2 runs (9 atoms, 36 k-points): 8 s (bands at 15 k-points) and 35 s (bands at 54 k-points) on 4 vCPUs.", "r²SCAN+SOC single point with band energies (9 atoms, 36 k-points, with a search for the band edges over many further k-points): 11 s on 16 vCPUs (Intel Xeon).", "Together these used 13 vCPU-minutes.", "Of these, the runs added for a study of the band edges with spin–orbit coupling (methods run: r²SCAN, r²SCAN+SOC) used 8.9 vCPU-minutes.", "A calculation may also rest on runs that weren't added for it."]}}